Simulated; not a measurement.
{"formula": "Co7Ni2", "space_group": "P-31m", "property": "optical response and colour of a metal", "method": {"name": "r²SCAN", "program": "dft", "known_error": "In our tests on 21 metals, its reflectance near 633 nm missed the measured one by 4 percentage points in the median, but by 19 to 28 in copper, TiN and AuAl₂, and in an earlier test by 38 in VN."}, "notes": ["The spectrum is that of independent particles, without local fields or spin–orbit coupling. The free electrons' damping isn't calculated, but taken as 0.1 eV. The transitions between bands are smeared by 0.1 eV, and their lifetimes, which would smooth peaks and dips, are left out.", "A reflectance is a flat surface's at normal incidence, and the colour is that of its mirror reflection in daylight. They and ε are means over polarisations. The film is free-standing and has that mean ε, and the sunlight is AM1.5G. The sphere is far smaller than the wavelength, and a value for a range is a mean over photon energy. The dip is the lowest clear local minimum from 390 to 750 nm, and its place is only rough.", "These are the figures of the magnetic order that is given, and can change much with that order. The plasma energy and colour can be far off if the moments are false.", "The lowest plasmon is taken as the first energy at which ε₁ rises through zero with an ε₂ under 2, or under 5 if that zero is sharp. The strongest peak of energy loss can lie far higher. Over 8 eV ε₁ often grazes zero, so the plasmon can be many eV wide, and another zero could have counted. Its energy hasn't been tested against measurement.", "The remaining notes are on the crystal's structure and ground state.", "r²SCAN puts the magnetic metals Cr, Fe and Co too low in energy beside many of their compounds, so one that has been made can seem unstable, most of all where that element is among its competing phases.", "r²SCAN can give a metal moments that are too large, or that the real one lacks, and can choose the wrong order."], "structure": {"cell": {"a": 4.281, "c": 6.063}, "sites": [["Co", "1a", 0, 0, 0], ["Co", "6k", 0.3342, 0, 0.3345], ["Ni", "2c", "1/3", "2/3", 0]], "relaxed_in": "r²SCAN", "starting_structure": "a calculated one from the Alexandria database"}, "values": {"unscreened_plasma_energy_of_free_electrons_eV": 6.84, "polarisation_of_plasmon_and_onset": "none, as they are those of the mean ε", "lowest_plasmon_eV": 12.16, "interband_onset_eV": null, "reflectance_percent": {"450 nm": 59, "550 nm": 61, "633 nm": 67, "650 nm": 68}, "permittivity_at_633_nm": {"ε1": -12, "ε2": 19}, "dip_in_reflectance": {"wavelength_nm": 490, "reflectance_percent": 58}, "interband_ε2": {"0.5 eV": 78, "0.75 eV": 50, "1 eV": 36, "1.25 eV": 26, "1.5 eV": 23, "2 eV": 18, "3 eV": 19, "5 eV": 4.0}, "plasmonic_quality_−ε1/ε2_at_633_nm": 0.61, "colour_CIELAB": {"L*": 83, "a*": 4, "b*": 3, "C*": 5}, "sunlight_absorbed_by_an_opaque_piece_percent": 28, "daylight_through_a_10_nm_film_percent": 23, "width_of_hyperbolic_range_eV": 0.0, "absorption_of_a_small_sphere_in_water_um2_per_um3": {"400 to 700 nm": 13, "700 to 1350 nm": 3.4}, "mean_interband_ε2_from_800_to_2500_nm": 39}, "ground_state": {"method": "r²SCAN", "program": "dft", "energy_above_hull_meV_per_atom": 32, "magnetic_order": "ferromagnetic"}, "notes_on_the_results": {"notes": ["With the transitions between bands, the lowest plasmon lies at 12.16 eV, where the mean ε₁ rises through zero and ε₂, with the free electrons' part, is 1.6.", "Up to 8 eV, the mean ε₂ of the transitions between bands has a local peak of 6.1 at 7.1 eV. It is already over 1 at 0.3 eV, the lowest energy that is looked at, so no onset is given. A clear window, in which it stays under 1 just above the plasmon, is looked for only where the plasmon lies under 5 eV.", "At 633 nm, depending on the polarisation, it reflects 68% across c and 66% along c, a contrast of 2 points.", "The absorption of a small sphere of it in water has no strong, clear peak between 0.5 and 5 eV, but rises to 132 μm² per μm³ by 5 eV. The sphere's plasmon needs ε₁ near −3.5 and a small ε₂."]}, "run_times": {"this_property": ["r²SCAN single point with independent-particle optics (9 atoms, 1,152 k-points, 78 empty bands, spin-polarised): 34 min on 16 vCPUs (AMD EPYC)."]}}